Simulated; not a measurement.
{"formula": "Sc2ZrAu3", "space_group": "P2/m", "property": "orbital make-up of the electronic states", "method": {"name": "r²SCAN, with Löwdin's projections of the states", "program": "our DFT code", "known_error": "In our tests on 61 crystals, our DFT code and VASP agreed within 0.05 eV on a centre and 1 point on a share nine times in ten, but another choice of orbitals often changes a share by 10 to 60% of itself, and typically moves a centre by 0.1 eV, or by 0.3 for an early metal's d and 0.7 for a metal's p."}, "notes": ["Our DFT code projects the states on free atoms' orbitals, made orthogonal by Löwdin's method, and our own script averages over energy, so counts and shares are approximate.", "A shell's centre is the mean energy of the middle 80% of its filled states, over all its element's atoms, and its marks are the means around their 10% and 90% points. Its count includes its share of the bonds, so a formally empty shell has one too.", "Energies are from the Fermi level, and states are counted down to −12 eV, or −17 for Sc 3d and Zr 4d. A shell may have gaps between its marks, so its centre is a mean and needn't be a level. Weight in a distant band can pull a mark far out, and the centre too.", "Densities of states are of both spins, and are converged to about 5%, except beside narrow peaks and in dips. Those at the Fermi level are averaged over about 0.1 eV, so beside a steep edge they take in its tail.", "The rest of the states lies in shells that aren't named, such as most elements' outer s, or in no orbital, as between the atoms. Most metals' empty p shells aren't projected on, so their neighbours' counts and shares take in part of that weight.", "The d shell of Sc is wide enough to take in part of the neighbours' states, so its weight in the filled states and at the Fermi level can be too high.", "These states are calculated without spin–orbit coupling, which would split Au 5d.", "The remaining notes are on the crystal's structure and ground state.", "r²SCAN can give a metal moments that are too large, or that the real one lacks, and can choose the wrong order."], "caution": "The crystal's structure or ground state is in some doubt; see the notes after the results.", "structure": {"cell": {"a": 4.931, "b": 3.307, "c": 7.431, "beta": 105.12}, "sites": [["Sc", "2m", 0.2946, 0, 0.665], ["Zr", "1a", 0, 0, 0], ["Au", "1e", 0.5, 0.5, 0], ["Au", "2n", 0.2319, 0.5, 0.3362]], "relaxed_in": "r²SCAN", "starting_structure": "a calculated one from the Alexandria database"}, "values": {"filled_shells": {"Sc 3d": {"electrons_per_atom": 1.9, "centre_eV": -2.34, "lower_mark_eV": -5.9, "upper_mark_eV": -0.2}, "Zr 4d": {"electrons_per_atom": 3.2, "centre_eV": -2.23, "lower_mark_eV": -5.9, "upper_mark_eV": -0.2}, "Au 5d": {"electrons_per_atom": 9.6, "centre_eV": -5.23, "lower_mark_eV": -6.1, "upper_mark_eV": -4.0}}, "states_at_the_fermi_level_per_eV_per_atom": 0.72, "mean_states_per_eV_per_atom_in_ranges_from_the_fermi_level": {"−1.5 to 0 eV": 0.64, "−0.3 to 0 eV": 0.7, "0 to 0.3 eV": 0.76, "0 to 1.5 eV": 0.95}, "shares_at_the_fermi_level_percent": {"Sc 3d": 39, "Zr 4d": 31, "Au 5d": 7, "the rest": 22}, "states_at_the_fermi_level_per_eV_per_atom_of_its_element": {"Sc 3d": 0.85, "Zr 4d": 1.34, "Au 5d": 0.1}}, "ground_state": {"method": "r²SCAN", "program": "our DFT code", "energy_above_hull_meV_per_atom": 45, "magnetic_order": "ferromagnetic", "kind_of_order_is_decided_in_this_method": false}, "notes_on_the_results": {"notes": ["Within 1.5 eV of the Fermi level the density of states, per eV and atom and averaged over about 0.1 eV, is highest (1.17) at +0.80 eV. Within 1.5 eV of the Fermi level it is lowest (0.43) at the lower end of that range.", "The remaining notes are on the crystal's structure and ground state.", "The crystal's relaxation began in space group Cmmm with 6 atoms in the primitive cell, and didn't keep that symmetry.", "The magnetic order is undecided, since an order that lay near or below parallel spins in rougher runs has no final run on this structure."]}, "run_times": {"this_property": ["Our DFT code, r²SCAN single point with density of states (24 atoms, 5×5×5 k-mesh, 9×9×9 k-mesh for the density of states, spin-polarised): 6.3 min on 16 vCPUs (AMD EPYC)."]}}